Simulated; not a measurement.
{"title": "On fluorinated monoclinic HfO₂(-111), with 18.3 F per nm², SiF₂Cl₂ hands one Cl to one Hf atom, and leaves with one of the surface's halogen atoms", "sort": "barrier of a ligand exchange", "process": "A model of a step in thermal atomic layer etching. Materials and reagents are varied systematically, so this pair needn't be a known or workable etch.", "equation": "F* + SiF₂Cl₂ → Cl* + SiF₃Cl", "notation": "A star marks what is bound to the surface. Each gas is the one written molecule, though some would condense or form dimers, as those of Al and Ga do strongly.", "surface": "fluorinated monoclinic HfO₂(-111), with 18.3 F per nm². The reacting atom is one of the top Hf atoms, chosen for its bonds to F. It starts with 5 F and 3 O as neighbours, of which 1 F is terminal. Only paths that hand the ligand to that atom were searched.", "series": [{"series": "On fluorides and fluorinated surfaces, SiF₂Cl₂ hands one Cl to a metal atom, and leaves with one of the surface's halogen atoms", "what_changes": "the surface", "here": "fluorinated monoclinic HfO₂(-111), with 18.3 F per nm²"}, {"series": "On fluorinated monoclinic HfO₂(-111), with 18.3 F per nm², a reagent hands one Cl to one Hf atom, and leaves with one of the surface's halogen atoms", "what_changes": "the reagent", "here": "SiF₂Cl₂"}, {"series": "On fluorinated monoclinic HfO₂(-111), with 18.3 F per nm², a compound of Si hands one Cl to one Hf atom, and leaves with one of the surface's halogen atoms", "what_changes": "the ligands that stay", "here": "SiF₂Cl₂"}], "method": {"slab": "The slab was cut from the bulk crystal, with 3 trilayers, of which the lowest is held. Some of the top layer's O were each exchanged for two F, at places that were sought with the learned potential PET-MAD and ranked in r²SCAN+rVV10. That layer is an oxyfluoride, with about a quarter of the F below the surface. Its back has the same ending, which is held too. For this record DFT relaxed all but the 48 held atoms of the slab's 132 (Hf₃₆O₄₈F₄₈), in a periodic cell of 11.87 by 12.09 Å at 114° (1.31 nm²) that is 27.5 Å high.", "dft": "Plane-wave PAW DFT, with a cutoff of 570 eV (around which the plane waves fade out), the Γ point alone, Gaussian smearing of 0.02 eV and a dipole correction. Each gas is one molecule in a box, at the same cutoff. Structures were converged on r²SCAN+rVV10's own forces, to 0.03 eV/Å unless a doubt says otherwise, by our optimiser, in which a learned potential only chooses the next point. Each energy is then a single point with a search for lower electronic states, magnetic ones included. The values in HSE06-D3(BJ), rev-vdW-DF2, RPBE and ωB97M-V are such single points on r²SCAN+rVV10's structures, and not those methods' own minima or saddles. RPBE has no dispersion term, so can put a state that dispersion binds, as it does a large adsorbed molecule, far too high.", "search": "Paths were searched with the potential PET-MAD (PET-MAD-S 1.6, learned from r²SCAN without spin), with D3(BJ) added. From 30 choices of reacting atoms it relaxed 224 poses with the bonds half made, tried to climb from 41 of them to saddles, and drove the bonds from 20 other starts, and found 35 paths, repeats included. The choices were of these sorts: Si goes to a terminal F of the same Hf atom; Si goes to a terminal F that isn't bonded to that Hf atom; Si goes to a bridging F of the same Hf atom; Si goes to a bridging F that isn't bonded to that Hf atom. 6 of the lowest paths were then tried in DFT. The record gives one that runs downhill from the gas if there is one, and otherwise the lowest, preferring those without side reactions. Each saddle has a negative curvature in DFT, and was followed down on both sides. A lower path, or another reaction altogether, may exist. Any barrier between the gas and the path's start wasn't searched for in DFT. Where a path's products lie above its saddle, it was ranked mostly by their energy in the potential. The potential also searched for deeper bound states, from about 30 starts in which the ligand had already passed. In r²SCAN+rVV10, none had a rise to the products over 0.1 eV above the path's largest.", "zero_point_terms": "They are harmonic, from the vibrations of 7 atoms at and around the reacting bonds, with all the others held.", "warnings": "The optimiser's points go through the program's interface for dynamics, which can warn of a trajectory's energy whenever the search jumps to an unrelated structure. A real change of electronic state at a given structure shows against its single point, and is then listed as a doubt."}, "known_errors": ["This sort missed our check against the temperatures at which chlorosilanes begin to exchange Cl for F on fluoride powders, which tests only an order. Over 14 cases, the path's highest point over the free reagent in r²SCAN+rVV10 put 16 of 22 like pairs (73%) in the measured order, where the mark was 75% and chance gives 50%. No other reagent or sort of surface was tested. Si(CH₃)₄, which doesn't react, lay above SiCl₄ on 5 of the 5 fluorides that have both values, where the mark was 5 of 6. No single step's measured barrier was found.", "A search with twice the effort and another seed led DFT to a highest saddle or a product over 0.1 eV lower in 8 of 28 repeated cases (by up to 1.19 eV), and to another sort of outcome in 3. On bare oxides alone, it found a lower one in 4 of 7. A finer k-mesh changed 14 cases' energies by 0.003 eV on average (0.4% of their mean size), and by at most 0.01.", "Molecules and crystals passed our check of the changes between like cases, against measured or tabulated enthalpies, which include the vibrations that these energies lack. r²SCAN+rVV10's mean errors, with their shares of the enthalpies' mean size, were 0.17 eV (5%) for 19 sublimations of halides, 0.10 eV (9%) for 13 gaseous dimers and adducts, 0.31 eV (33%) for 9 gas reactions that each exchange two to four F for Cl (half of it from InF₃ alone) and 0.33 eV (35%) for 4 reactions that form gaseous acetylacetonates. In the first two groups its values mostly lie above the enthalpies. On r²SCAN+rVV10's structures the four shares were 4, 8, 50 and 52% in HSE06-D3(BJ); 11, 10, 39 and 46% in rev-vdW-DF2; 43, 42, 41 and 53% in RPBE; 4, 5, 35 and 24% in ωB97M-V.", "Energies are electronic ones, extrapolated to no smearing, with no zero-point, thermal or entropy terms and no spin–orbit coupling. They hold for this slab and coverage, and the slab's size wasn't varied for this case."], "doubts": ["Some of these results are doubtful; see the notes after them."], "reacting_bonds": {"site_and_mechanism": "Si goes to a terminal F of the same Hf atom", "bonds_to_form": ["Cl137–Hf112", "Si133–F131"], "bonds_to_break": ["Si133–Cl137"], "bonds_free_to_break_or_stay": ["F131–Hf112"]}, "outcome": "One saddle was found on the path. The step's largest rise is from the adsorbed complex to the products apart.", "values": [{"quantity": "barrier", "definition": "The energy of the saddle less that of the adsorbed complex. The path itself starts 0.22 eV above the latter, and no barrier between those two was calculated.", "eV": {"r²SCAN+rVV10": 1.08, "HSE06-D3(BJ)": 1.1, "rev-vdW-DF2": 1.05, "RPBE": 1.21, "ωB97M-V": 1.08}, "agreement": "The slab's 4 methods with dispersion span 0.05 eV, or 5% of r²SCAN+rVV10's value.", "zero_point_term_to_add_eV": {"r²SCAN+rVV10": 0.0}}, {"quantity": "saddle's energy from the gas", "definition": "The energy of the saddle less that of the reactants apart. It's negative where the saddle lies below the gas's level.", "eV": {"r²SCAN+rVV10": 0.53, "HSE06-D3(BJ)": 0.51, "rev-vdW-DF2": 0.7, "RPBE": 1.7, "ωB97M-V": 0.49}, "agreement": "The slab's 4 methods with dispersion agree on the sign, and span 0.21 eV, or 40% of r²SCAN+rVV10's value. RPBE, without dispersion, has the same sign as r²SCAN+rVV10.", "zero_point_term_to_add_eV": {"r²SCAN+rVV10": 0.02}}, {"quantity": "reverse barrier", "definition": "The energy of the saddle less that of the path's end.", "eV": {"r²SCAN+rVV10": 0.64, "HSE06-D3(BJ)": 0.68, "rev-vdW-DF2": 0.56, "RPBE": 0.41, "ωB97M-V": 0.67}, "agreement": "The slab's 4 methods with dispersion span 0.12 eV, or 19% of r²SCAN+rVV10's value.", "zero_point_term_to_add_eV": {"r²SCAN+rVV10": -0.02}}, {"quantity": "largest rise", "definition": "Each method's own largest rise from one state to a later one, between the reactants and the products, among the states that it calculated. In r²SCAN+rVV10 it's from the adsorbed complex to the products apart.", "eV": {"r²SCAN+rVV10": 1.28, "HSE06-D3(BJ)": 1.2, "rev-vdW-DF2": 1.1, "RPBE": 1.7, "ωB97M-V": 1.26}, "agreement": "The slab's 4 methods with dispersion span 0.18 eV, or 14% of r²SCAN+rVV10's value.", "zero_point_term_to_add_eV": {"r²SCAN+rVV10": -0.01}}, {"quantity": "adsorption energy", "definition": "The energy of the adsorbed complex less that of the reactants apart. It's negative where the gas binds, before it reacts. Only places near the reacting sites were searched.", "eV": {"r²SCAN+rVV10": -0.55, "HSE06-D3(BJ)": -0.59, "rev-vdW-DF2": -0.35, "RPBE": 0.49, "ωB97M-V": -0.58}, "agreement": "The slab's 4 methods with dispersion agree on the sign, and span 0.24 eV, or 44% of r²SCAN+rVV10's value. RPBE, without dispersion, has the opposite sign to r²SCAN+rVV10.", "zero_point_term_to_add_eV": {"r²SCAN+rVV10": 0.02}}, {"quantity": "reaction energy", "definition": "The energy of the products apart less that of the reactants apart. It's negative where the step releases energy. The surface after was relaxed from this path's end, and may not be in its lowest form.", "eV": {"r²SCAN+rVV10": 0.73, "HSE06-D3(BJ)": 0.62, "rev-vdW-DF2": 0.75, "RPBE": 1.11, "ωB97M-V": 0.68}, "agreement": "The slab's 4 methods with dispersion agree on the sign, and span 0.13 eV, or 18% of r²SCAN+rVV10's value. RPBE, without dispersion, has the same sign as r²SCAN+rVV10.", "zero_point_term_to_add_eV": {"r²SCAN+rVV10": 0.01}}, {"quantity": "reaction energy before anything leaves", "definition": "The energy of the path's end less that of the reactants apart.", "eV": {"r²SCAN+rVV10": -0.12, "HSE06-D3(BJ)": -0.16, "rev-vdW-DF2": 0.15, "RPBE": 1.29, "ωB97M-V": -0.18}, "agreement": "The slab's 4 methods with dispersion disagree on the sign, and span 0.33 eV, at least twice the size of r²SCAN+rVV10's value. RPBE, without dispersion, has the opposite sign to r²SCAN+rVV10.", "zero_point_term_to_add_eV": {"r²SCAN+rVV10": 0.04}}, {"quantity": "desorption energy of what leaves", "definition": "The energy of the products apart less that of the path's end. It includes the surface's relaxation afterwards, and no barrier to it was searched for.", "eV": {"r²SCAN+rVV10": 0.85, "HSE06-D3(BJ)": 0.78, "rev-vdW-DF2": 0.6, "RPBE": -0.18, "ωB97M-V": 0.86}, "agreement": "The slab's 4 methods with dispersion agree on the sign, and span 0.26 eV, or 31% of r²SCAN+rVV10's value. RPBE, without dispersion, has the opposite sign to r²SCAN+rVV10.", "zero_point_term_to_add_eV": {"r²SCAN+rVV10": -0.03}}, {"quantity": "reaction energy once the surface has settled", "definition": "The same equation's energy, with the surface after in the lowest form that a separate search found for the ligand on that atom. It was relaxed by DFT, at a cutoff of 570 eV throughout, and no path to it was calculated. This record's doubts don't cover that form.", "eV": {"r²SCAN+rVV10": -0.13, "rev-vdW-DF2": -0.09, "RPBE": 0.09, "HSE06-D3(BJ)": -0.2, "ωB97M-V": -0.16}, "agreement": "The slab's 4 methods with dispersion agree on the sign, and span 0.11 eV, or 85% of r²SCAN+rVV10's value. RPBE, without dispersion, has the opposite sign to r²SCAN+rVV10."}], "rate_constants": {"about": "log₁₀ of rates in s⁻¹ over one saddle at one site, by harmonic transition-state theory. Each takes its method's energies, and r²SCAN+rVV10's quantum vibrations of the atoms that the zero-point terms cover, with those under 50 cm⁻¹ raised to that. The spread is that of the methods with dispersion. It isn't the whole error, since tunnelling, other paths, anharmonic motion and the other atoms' entropy are left out. None is given where a barrier is too low for the theory, or from a molecule that the method binds by under 3kT. They haven't been checked against measurements, and aren't rates of growth or etching.", "tables": [{"of": "From the gas over the saddle. It's for a free site and an ideal gas at 1 Torr, and holds while adsorbed molecules mostly desorb again. None is given where they would mostly fill the site. The products lie above this saddle, so the whole step can be far slower.", "rates": [{"celsius": 150, "log10_per_second": {"r²SCAN+rVV10": -7.2, "HSE06-D3(BJ)": -7.0, "rev-vdW-DF2": -9.3, "RPBE": -21.2, "ωB97M-V": -6.8}, "spread_in_decades": 2.5}, {"celsius": 250, "log10_per_second": {"r²SCAN+rVV10": -5.8, "HSE06-D3(BJ)": -5.7, "rev-vdW-DF2": -7.5, "RPBE": -17.1, "ωB97M-V": -5.5}, "spread_in_decades": 2.0}, {"celsius": 350, "log10_per_second": {"r²SCAN+rVV10": -4.9, "HSE06-D3(BJ)": -4.8, "rev-vdW-DF2": -6.3, "RPBE": -14.3, "ωB97M-V": -4.6}, "spread_in_decades": 1.7}]}, {"of": "From the adsorbed complex over the saddle. The molecule can desorb instead, so this doesn't rank gases by how readily they react. The products lie above this saddle, so the whole step can be far slower.", "rates": [{"celsius": 150, "log10_per_second": {"r²SCAN+rVV10": -1.2, "HSE06-D3(BJ)": -1.5, "rev-vdW-DF2": -0.9, "RPBE": null, "ωB97M-V": -1.2}, "spread_in_decades": 0.6}, {"celsius": 250, "log10_per_second": {"r²SCAN+rVV10": 1.2, "HSE06-D3(BJ)": 1.0, "rev-vdW-DF2": 1.5, "RPBE": null, "ωB97M-V": 1.2}, "spread_in_decades": 0.5}, {"celsius": 350, "log10_per_second": {"r²SCAN+rVV10": 2.9, "HSE06-D3(BJ)": 2.7, "rev-vdW-DF2": 3.1, "RPBE": null, "ωB97M-V": 2.9}, "spread_in_decades": 0.4}]}, {"of": "Backwards from the path's end over the saddle. The molecule can desorb instead, so this doesn't rank gases by how readily they react.", "rates": [{"celsius": 150, "log10_per_second": {"r²SCAN+rVV10": 4.6, "HSE06-D3(BJ)": 4.2, "rev-vdW-DF2": 5.6, "RPBE": null, "ωB97M-V": 4.2}, "spread_in_decades": 1.4}, {"celsius": 250, "log10_per_second": {"r²SCAN+rVV10": 6.0, "HSE06-D3(BJ)": 5.7, "rev-vdW-DF2": 6.9, "RPBE": null, "ωB97M-V": 5.7}, "spread_in_decades": 1.2}, {"celsius": 350, "log10_per_second": {"r²SCAN+rVV10": 7.0, "HSE06-D3(BJ)": 6.7, "rev-vdW-DF2": 7.7, "RPBE": null, "ωB97M-V": 6.8}, "spread_in_decades": 1.0}]}]}, "states": {"about": "All of these are r²SCAN+rVV10's, unless a key names another method. An atom's number is its place in the cell, and a bonded neighbour is any atom within about 1.3 times the sum of the covalent radii, which at a saddle can be a mere contact. Energies count from the surface before the step, with any arriving gas far away. An imaginary wavenumber is from DFT's curvature along a direction that the optimiser's model gave, so its size is a lower limit. A slab's gap and edges are those of the whole thin slab at its k-points, surface states and underside included, so they aren't the material's own. Where a molecule has no bound empty level, its LUMO is a state of its box. The dipole is the whole cell's, and is positive where its positive end is on top.", "in_order": [{"state": "the surface before the step", "is": "a minimum", "lengths_Å": {"F131–Hf112": 1.89}, "bonded_neighbours_Å": {"Hf112": "F131 1.89, F102 2.18, F119 2.21, F122 2.32, F116 2.42, O109 2.02, O89 2.15, O86 2.17", "F131": "Hf112 1.89"}, "bader_charges_e": {"Hf112": 2.82, "F131": -0.67}, "gap_eV": {"r²SCAN+rVV10": 5.26, "HSE06-D3(BJ)": 6.45}, "band_edges_from_the_vacuum_eV": {"r²SCAN+rVV10": {"highest_filled": -9.73, "lowest_empty": -4.48}, "HSE06-D3(BJ)": {"highest_filled": -10.62, "lowest_empty": -4.17}}, "dipole_e_Å": 0.02}, {"state": "the arriving gas", "is": "a molecule of SiCl₂F₂", "lengths_Å": {"Si133–Cl137": 2.01}, "bonded_neighbours_Å": {"Si133": "F134 1.57, F135 1.57, Cl137 2.01, Cl136 2.01", "Cl137": "Si133 2.01"}, "bader_charges_e": {"Si133": 3.23, "Cl137": -0.76}, "homo_lumo_gap_eV": {"r²SCAN+rVV10": 8.04, "HSE06-D3(BJ)": 8.62}}, {"state": "the adsorbed complex", "is": "a minimum off the path, the lowest that was found with the gas whole, which may lie at another site", "energy_eV": -0.55, "lengths_Å": {"Si133–Cl137": 1.99, "F134–Hf105": 2.52, "F134–F126": 2.45}, "bonded_neighbours_Å": {"Hf105": "O111 1.96, O84 2.00, O93 2.26, F126 2.04, F116 2.05, F96 2.14, F102 2.37, F134 2.52", "F126": "Hf105 2.04, Hf108 2.20", "Si133": "F135 1.56, F134 1.60, Cl136 1.99, Cl137 1.99", "F134": "Si133 1.60, Hf105 2.52", "Cl137": "Si133 1.99"}, "bader_charges_e": {"Hf105": 2.8, "F126": -0.72, "Si133": 3.23, "F134": -0.87, "Cl137": -0.74, "sum over the atoms from the gas": 0.03}, "gap_eV": {"r²SCAN+rVV10": 4.97, "HSE06-D3(BJ)": 5.97}, "dipole_e_Å": 0.27, "other_bonds_since_the_reactants": "Hf105–F134 formed"}, {"state": "the path's start", "is": "a minimum", "energy_eV": -0.33, "lengths_Å": {"Cl137–Hf112": 4.09, "Si133–F131": 3.24, "Si133–Cl137": 2.02, "F131–Hf112": 1.89}}, {"state": "the saddle", "is": "a saddle", "energy_eV": 0.53, "lengths_Å": {"Cl137–Hf112": 2.73, "Si133–F131": 1.79, "Si133–Cl137": 2.29, "F131–Hf112": 2.12}, "angles_deg": {"Si133–Cl137–Hf112": 90, "F131–Hf112–Cl137": 62, "Cl137–Si133–F131": 77, "Hf112–F131–Si133": 131}, "imaginary_wavenumber_per_cm": 77, "bonded_neighbours_Å": {"Hf112": "O109 2.00, O89 2.17, O86 2.19, F131 2.12, F119 2.15, F102 2.22, F122 2.27, F116 2.48, Cl137 2.73", "F131": "Si133 1.79, Hf112 2.12", "Si133": "F135 1.59, F134 1.59, F131 1.79, Cl136 2.01, Cl137 2.29", "Cl137": "Si133 2.29, Hf112 2.73"}, "bader_charges_e": {"Hf112": 2.81, "F131": -0.83, "Si133": 3.26, "Cl137": -0.67}, "gap_eV": {"r²SCAN+rVV10": 4.05, "HSE06-D3(BJ)": 5.06}, "dipole_e_Å": -0.24}, {"state": "the path's end", "is": "a minimum", "energy_eV": -0.12, "lengths_Å": {"Cl137–Hf112": 2.7, "Si133–F131": 1.62, "Si133–Cl137": 3.6, "F131–Hf112": 2.31}, "bonded_neighbours_Å": {"Hf112": "O109 2.03, O86 2.09, O89 2.10, F119 2.19, F122 2.20, F102 2.24, F131 2.31, F116 2.54, Cl137 2.70", "F131": "Si133 1.62, Hf112 2.31", "Si133": "F134 1.55, F135 1.56, F131 1.62, Cl136 1.98", "Cl137": "Hf104 2.63, Hf112 2.70"}, "bader_charges_e": {"Hf112": 2.8, "F131": -0.86, "Si133": 3.32, "Cl137": -0.64}, "gap_eV": {"r²SCAN+rVV10": 4.59, "HSE06-D3(BJ)": 5.65}, "dipole_e_Å": 0.37, "other_bonds_since_the_reactants": "Hf104–Cl137 formed, and Hf108–F126 parted"}, {"state": "the surface after the step", "is": "a minimum", "lengths_Å": {"Cl137–Hf112": 2.6}, "bonded_neighbours_Å": {"Hf112": "O109 2.02, O86 2.06, O89 2.07, F119 2.19, F122 2.24, F102 2.24, F116 2.46, Cl137 2.60", "Cl137": "Hf112 2.60, Hf104 2.71"}, "bader_charges_e": {"Hf112": 2.77, "Cl137": -0.63}, "gap_eV": {"r²SCAN+rVV10": 4.59, "HSE06-D3(BJ)": 5.67}, "band_edges_from_the_vacuum_eV": {"r²SCAN+rVV10": {"highest_filled": -9.01, "lowest_empty": -4.42}, "HSE06-D3(BJ)": {"highest_filled": -9.74, "lowest_empty": -4.07}}, "dipole_e_Å": 0.12, "other_bonds_since_the_reactants": "Hf104–Cl137 formed, and Hf108–F126 parted"}, {"state": "the leaving gas", "is": "a molecule of SiClF₃", "lengths_Å": {"Si133–F131": 1.56}, "bonded_neighbours_Å": {"F131": "Si133 1.56", "Si133": "F135 1.56, F134 1.56, F131 1.56, Cl136 2.00"}, "bader_charges_e": {"F131": -0.85, "Si133": 3.32}, "homo_lumo_gap_eV": {"r²SCAN+rVV10": 8.65, "HSE06-D3(BJ)": 9.19}}]}, "structures": {"about": "Positions in Å of the reacting groups and the atoms that hold them, with the vacuum along +z. The minima and saddles are r²SCAN+rVV10's. The slab is periodic in its plane, so two bonded atoms may be printed a cell apart.", "the path's start": "Hf104 -1.82 -0.39 14.58; Hf112 -1.41 3.30 15.03; F131 -1.10 3.83 16.82; Si133 -2.28 2.38 19.47; F134 -3.38 3.18 18.68; F135 -2.98 1.76 20.73; Cl136 -0.81 3.60 20.07; Cl137 -1.59 0.88 18.32", "the saddle": "Hf104 -1.84 -0.40 14.56; Hf112 -1.42 3.26 15.12; F131 -0.80 4.31 16.85; Si133 -0.88 3.87 18.58; F134 -0.89 5.44 18.82; F135 -1.88 3.51 19.76; Cl136 0.97 3.18 18.99; Cl137 -1.77 2.04 17.53", "the path's end": "Hf104 -1.86 -0.31 14.70; Hf112 -1.46 3.18 14.97; F131 -0.96 4.13 17.02; Si133 -0.32 4.14 18.51; F134 0.17 5.59 18.78; F135 -1.55 3.83 19.41; Cl136 1.11 2.79 18.73; Cl137 -1.57 1.22 16.82"}, "notes_on_the_results": {"doubts": ["By the surface after the step, Hf108–F126 parted too. The equation doesn't show that, and the energies include it.", "In the adsorbed complex, from which the barrier counts, the gas is bonded to Hf105 and not to the reacting site. It binds there by 0.55 eV in r²SCAN+rVV10, so much of that value may be its release, and not the reaction's own barrier.", "This path leaves the surface 0.86 eV above its lowest form, so its reaction energy, and any rise to its products, overstate what the exchange has to cost."]}, "run_times": ["search for a molecule's low forms with the learned potential OrbMol-v2, 2 runs (5 atoms): 11 to 13 s each on 8 vCPUs (AMD EPYC).", "search for the step's paths with the learned potential PET-MAD and D3(BJ) (137 atoms): 8,591 s on 16 vCPUs (AMD EPYC).", "r²SCAN+rVV10 relaxation, with the learned potential PET-MAD choosing the steps, 13 runs (132 to 137 atoms): 49 to 252 s each on 16 vCPUs (AMD EPYC, Intel Xeon 6975P-C).", "r²SCAN+rVV10 single point, with a search for lower electronic states, 16 runs (132 to 137 atoms): 105 to 293 s each on 16 vCPUs (AMD EPYC, AMD EPYC 9755, Intel Xeon 6975P-C).", "r²SCAN+rVV10 relaxation of a molecule in the DFT code, with the learned potential PET-MAD choosing the steps, 3 runs (5 atoms): 15 to 26 s each on 8 vCPUs (AMD EPYC, Intel Xeon).", "r²SCAN+rVV10 single point of a molecule in the DFT code, with a search for lower electronic states, 5 runs (5 atoms): 18 to 66 s each on 8 vCPUs (AMD EPYC, AMD EPYC 9755, Intel Xeon).", "r²SCAN+rVV10 search for saddles and their ends in the DFT code, with the learned potential PET-MAD choosing the steps (137 atoms): 1,773 s on 16 vCPUs (AMD EPYC).", "rev-vdW-DF2 single point of a molecule in the DFT code, with a search for lower electronic states, 4 runs (5 atoms): 20 to 35 s each on 8 vCPUs (AMD EPYC, Intel Xeon).", "RPBE single point of a molecule in the DFT code, with a search for lower electronic states, 4 runs (5 atoms): 12 to 17 s each on 8 vCPUs (AMD EPYC).", "HSE06-D3(BJ) single point of a molecule in the DFT code, with a search for lower electronic states, 4 runs (5 atoms): 28 to 48 s each on 8 vCPUs (AMD EPYC, AMD EPYC 9755, Intel Xeon).", "ωB97M-V single point of a molecule in the DFT code, with a search for lower electronic states, 4 runs (5 atoms): 39 to 103 s each on 8 vCPUs (AMD EPYC, Intel Xeon).", "rev-vdW-DF2 single point, with a search for lower electronic states, 3 runs (132 atoms): 56 to 74 s each on 16 vCPUs (AMD EPYC).", "RPBE single point, with a search for lower electronic states, 3 runs (132 atoms): 46 to 64 s each on 16 vCPUs (AMD EPYC).", "HSE06-D3(BJ) single point, with a search for lower electronic states, 2 runs (132 atoms): 24 to 28 s each on one H200.", "ωB97M-V single point, with a search for lower electronic states, 2 runs (132 atoms): 51 to 54 s each on one H200.", "rev-vdW-DF2 single points on 4 structures in the DFT code, with a search for lower electronic states (137 atoms): 359 s on 16 vCPUs (AMD EPYC).", "RPBE single points on 4 structures in the DFT code, with a search for lower electronic states (137 atoms): 283 s on 16 vCPUs (AMD EPYC).", "HSE06-D3(BJ) single points on 4 structures in the DFT code, with a search for lower electronic states (137 atoms): 100 s on one H100.", "ωB97M-V single points on 4 structures in the DFT code, with a search for lower electronic states (137 atoms): 237 s on one H100.", "r²SCAN+rVV10 force constants by finite differences in the DFT code, 5 runs (132 to 137 atoms): 227 to 1,221 s each on 16 vCPUs (AMD EPYC, Intel Xeon).", "r²SCAN+rVV10 force constants by finite differences in the DFT code, 2 runs (5 atoms): 116 to 117 s each on 8 vCPUs (Intel Xeon).", "search for bound states with the learned potential PET-MAD and D3(BJ) (137 atoms): 496 s on 16 vCPUs (AMD EPYC).", "search for low forms with the learned potential PET-MAD and D3(BJ) (132 atoms): 1,632 s on 16 vCPUs (AMD EPYC).", "HSE06-D3(BJ) single point, with a search for lower electronic states (132 atoms): 23 s on one H100.", "ωB97M-V single point, with a search for lower electronic states (132 atoms): 61 s on one H100.", "r²SCAN+rVV10 relaxation of a molecule in the DFT code, with the learned potential OrbMol-v2 choosing the steps, 2 runs (5 atoms): 27 to 32 s each on 16 vCPUs (AMD EPYC)."]}